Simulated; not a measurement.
{"formula": "YPd6Zn6", "space_group": "Immm", "property": "relaxed structure and formation energy", "method": {"name": "r²SCAN", "program": "dft", "known_error": "On alloys and other crystals with few anions or none in our tests, it missed measured formation enthalpies by 0.05 eV per atom and volumes by 1.5% on average. Its competing phases and elements may have used any of our builds. Put on one zero, their energies agreed within 0.13 meV per atom in nine of ten, but about one magnetic run in fifty ended in another state."}, "notes": ["A learned potential took the relaxation's first steps, and DFT finished it. No distortion of lower symmetry was looked for, except any that an order of spins or orbitals brings, so the crystal may be unstable against one.", "The hull is built from a list of measured and predicted phases of these elements, in the same method. Most of those were relaxed by a learned potential and then loosely by DFT, which in a few left the potential's cell as it was.", "In our tests the cohesive energies of 22 transition metals missed by 0.4 eV per atom on average, and a compound carries its elements' errors in proportion.", "The states at the Fermi level are averaged over about 0.1 eV.", "A label such as Pd1 counts that element's sites, in the structure's order.", "The formation energy is relative to hcp Y (ferromagnetic in r²SCAN, unlike the real metal; the moments lower that metal by about 40 meV per Y atom), fcc Pd (ferromagnetic in r²SCAN, unlike the real metal; the moments lower that metal by about 10 meV per Pd atom) and hcp Zn.", "Our list of phases has no other structure of this formula, so none was compared."], "values": {"formation_energy_eV_per_atom": -0.589, "energy_above_hull_meV_per_atom": 58, "cohesive_energy_eV_per_atom": 3.48, "band_gap_eV": 0.0, "states_at_fermi_level_per_eV_per_atom": 0.38, "unenhanced_sommerfeld_coefficient_mJ_per_K2_per_mol_of_atoms": 0.9, "density_g_per_cm3": 9.44, "volume_Å3_per_atom": 15.15, "magnetic_order": "none", "dimensions_of_bonding": 3, "is_polar": false, "nearest_neighbours_Å": {"Zn–Zn": 2.54, "Pd–Zn": 2.6, "Y–Pd": 2.97}, "neighbours": {"Y": "8 Pd (2 at 2.97, 2 at 3.00 and 4 at 3.04 Å) and 12 Zn (4 at 3.33 and 8 at 3.35 Å)", "Pd1": "6 Zn (4 at 2.67 and 2 at 2.73 Å), 7 Pd (1 at 2.72, 2 at 3.09 and 4 at 3.24 Å) and 1 Y at 3.00 Å", "Pd2": "6 Zn (4 at 2.65 and 2 at 2.66 Å), 7 Pd (1 at 2.80, 2 at 2.93 and 4 at 3.24 Å) and 1 Y at 2.97 Å", "Pd3": "6 Zn (4 at 2.60 and 2 at 2.64 Å), 5 Pd (2 at 2.93, 2 at 3.09 and 1 at 3.20 Å) and 2 Y at 3.04 Å", "Zn1": "4 Zn at 2.54 Å, 6 Pd (2 at 2.64, 2 at 2.66 and 2 at 2.73 Å) and 2 Y at 3.33 Å [distorted icosahedron]", "Zn2": "4 Zn (2 at 2.54 and 2 at 2.58 Å), 6 Pd (2 at 2.60, 2 at 2.65 and 2 at 2.67 Å) and 2 Y at 3.35 Å [icosahedron]"}, "lowest_mixture_of_other_formulas": [{"formula": "PdZn", "space_group": "P4/mmm", "share_of_atoms": 0.615, "formation_energy_eV_per_atom": -0.596, "structure_is_from": "the Materials Project"}, {"formula": "YPd2Zn3", "space_group": "P6/mmm", "share_of_atoms": 0.231, "formation_energy_eV_per_atom": -0.668, "structure_is_by_analogy": true}, {"formula": "YPd2Zn", "space_group": "P6_3/mmc", "share_of_atoms": 0.154, "formation_energy_eV_per_atom": -0.82, "structure_is_by_analogy": true}], "energy_above_that_mixture_meV_per_atom": 58}, "structure": {"cell": {"a": 5.164, "b": 8.725, "c": 8.742}, "sites": [["Y", "2a", 0, 0, 0], ["Pd", "4g", 0, 0.3439, 0], ["Pd", "4i", 0, 0, 0.34], ["Pd", "4j", 0.5, 0, 0.1828], ["Zn", "4h", 0, 0.2588, 0.5], ["Zn", "8k", 0.25, 0.25, 0.25]], "relaxed_in": "r²SCAN", "before_relaxation": {"source": "a calculated one from the Alexandria database", "space_group": "Immm", "cell": {"a": 5.205, "b": 8.823, "c": 8.87}, "sites": [["Y", "2a", 0, 0, 0], ["Pd", "4g", 0, 0.3438, 0], ["Pd", "4i", 0, 0, 0.3405], ["Pd", "4j", 0.5, 0, 0.1829], ["Zn", "4h", 0, 0.2597, 0.5], ["Zn", "8k", 0.25, 0.25, 0.25]]}}, "notes_on_the_results": {"notes": ["No lower state came from starting with parallel spins."]}, "run_times": {"relaxation_and_ground_state": ["The learned potential PET-MAD, first guess at the structure, which DFT may not use (13 atoms): 13 s on 4 vCPUs (AMD EPYC).", "r²SCAN single point, 4 runs (13 atoms): from 18 s (160 k-points, light settings) to 37 s (160 k-points, spin-polarised, light settings) on 4 vCPUs (Intel Xeon), summing to 1.7 min.", "r²SCAN single point (13 atoms, 500 k-points): 14 s on 16 vCPUs (Intel Xeon).", "r²SCAN relaxation (13 atoms, 180 k-points, 5 steps): 18 s on 16 vCPUs (Intel Xeon).", "r²SCAN single point with band energies (13 atoms, 256 k-points, bands at 228 k-points): 15 s on 16 vCPUs (AMD EPYC).", "Together these used 20 vCPU-minutes."]}}